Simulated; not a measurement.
{"formula": "PN2H", "space_group": "P2_12_12_1", "property": "second-order optical susceptibility", "method": {"name": "r²SCAN perturbation theory to third order, for the electrons at low frequency with the ions held", "program": "The DFT code, with our own scripts for the figures over directions", "known_error": "In our tests on 17 crystals with gaps over 1.5 eV in r²SCAN, a main entry was typically 15% from the one measured with infrared light and at worst 3 times it, in NaNO₂, and small entries were far rougher."}, "notes": ["The response has local fields but no excitons, and keeps r²SCAN's own gap, which is about 5.4 eV on its k-mesh, though a mesh can miss the band edges.", "d is half of χ⁽²⁾, in Voigt's notation with x, y and z along a, b and c. Symmetry, and Kleinman's at low frequency, gives the entries that aren't listed, and all change sign in the inverted crystal.", "A powder's d is Kurtz and Perry's root mean square over orientations, which ignores phase matching. The largest d is a size, without its sign.", "Miller's ratio is the powder's d over the cube of the mean linear susceptibility.", "The groups that contain hydrogen are held in one orientation here. In a real crystal such groups often turn or are disordered, which can average their share of the effect away.", "The remaining notes are on the crystal's structure and ground state.", "The gap in r²SCAN is typically 20 to 30% too narrow, by our tests."], "structure": {"cell": {"a": 4.682, "b": 4.697, "c": 7.045}, "sites": [["P", "4a", 0.0191, 0.2395, 0.3849], ["N", "4a", 0.1473, 0.4827, 0.2359], ["N", "4a", 0.2134, 0.8986, 0.9894], ["H", "4a", 0.1467, 0.5492, 0.6944]], "relaxed_in": "r²SCAN", "starting_structure": "a calculated one from the Materials Project"}, "values": {"powder_d_pm_per_V": 3.09, "largest_d_with_pump_and_harmonic_polarised_alike_pm_per_V": 4.22, "light_polarised_for_that_d": "at θ = 55° from z and φ = 45° from x", "d_pm_per_V": {"d14": -3.65}, "refractive_indices_for_light_polarised": {"along a": 1.936, "along b": 1.826, "along c": 1.874}, "miller_ratio_pm_per_V": 0.19}, "ground_state": {"method": "r²SCAN", "program": "dft", "energy_above_hull_meV_per_atom": 0, "magnetic_order": "none"}, "run_times": {"this_property": ["r²SCAN DFPT Raman tensors and χ⁽²⁾ with their ground state (16 atoms, 48 k-points, further k-points of its own for the field's response): 24 s on 16 vCPUs (Intel Xeon)."]}}